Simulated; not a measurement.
{"formula": "EuCu4Al8", "space_group": "I4/mmm", "property": "altermagnetism and spin splitting", "method": {"name": "r²SCAN", "program": "dft", "known_error": "Its classing of a given order agreed with a second analysis for all 137 antiferromagnets in our tests, so it is as sure as the calculated order and structure."}, "notes": ["The remaining notes are on the crystal's structure and ground state.", "r²SCAN puts Eu's filled 4f levels too high, which narrows the gap of a compound of divalent Eu or closes it, and its volume can be 5% too small. It also binds trivalent Eu too weakly, by about 0.6 eV for each Eu atom beyond its usual error, in our test against measurement.", "r²SCAN can choose the wrong magnetic order in a metal."], "values": {"is_altermagnet": false, "largest_spin_moment_within_a_sphere_μB": 6.73}, "structure": {"cell": {"a": 8.793, "c": 5.109}, "sites": [["Eu", "2a", 0, 0, 0], ["Cu", "8f", 0.25, 0.25, 0.25], ["Al", "8i", 0.3482, 0, 0], ["Al", "8j", 0.2788, 0.5, 0]], "relaxed_in": "r²SCAN", "starting_structure": "a calculated one from the Materials Project"}, "ground_state": {"method": "r²SCAN", "program": "dft", "energy_above_hull_meV_per_atom": 0, "magnetic_order": "antiferromagnetic"}, "notes_on_the_results": {"notes": ["In the calculated order, spins are parallel out to 5.11 Å, and opposed in all of the Eu–Eu pairs at 6.72 Å and in none at 8.79 Å. The real crystal's pattern can be another.", "It isn't an altermagnet, since a translation takes one spin's atoms to the other's, which makes the two spins' bands the same at every k-point. None of the orders that were searched is one."]}}